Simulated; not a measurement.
{"what": "Modifying a surface, as before an etch: added O, on bare Ir(111)", "coverage": "9 O atoms in the cell, which is 11.8 per nm², or 3/4 for each (1×1) cell of the unreconstructed face", "series": "The coverage changes, through 1, 3, 4, 6, 9, 12 and 18 in the cell.", "method": "Plane-wave PAW DFT in our DFT code, with a smooth cutoff centred on 570 eV, a shifted 4×4 mesh, a dipole correction, and Gaussian smearing of 0.2 eV, extrapolated to zero. Slabs and gases were relaxed in r²SCAN+rVV10. RPBE and rev-vdW-DF2 are single points on the r²SCAN+rVV10 structures and lattice, and of those only rev-vdW-DF2 has dispersion. The cell keeps the untreated lattice, so a modified layer can be strained. Energies have no zero-point, thermal or spin–orbit terms, and none is a barrier. Each slab's energy had a search for lower electronic states, spin-polarised ones included. Each gas is the lowest of a few shapes, in each functional's own lowest spin, which needn't be the measured ground state.", "starting_surface": "Ir₆₀, over 76.4 Å². The slab was cut from the bulk crystal, with 5 atomic layers. The lowest 2 are held at the bulk's places.", "search": "Basin hopping with short anneals, on the learned potentials PET-MAD-XS and PET-MAD-S (1.6), which have no spin, tried 11,446 structures, with the added atoms on the surface, in its bonds and beneath it. The lowest structures on like materials and with other added elements were also tried here, first on a learned potential. The surface's own atoms could move, but none was added or lost. A structure didn't count if a molecule had come off, if two like added atoms had bonded, if one lay among the held atoms, or if it stood over 6 Å above the starting top. DFT calculated 16 of them and relaxed 10, with PET-MAD-S choosing the optimiser's steps. DFT ranked them without spin, apart from the few that had a search for lower states, and then tried 7 of the others again with spin. The lowest in this cell needn't be the real surface's form, nor one that it can reach.", "known_errors": "This kind's check against measurements passed for structures, and missed for energies and levels. In r²SCAN+rVV10, 25 bond lengths of adatoms on metals, Si and Ge were off by a mean 1.3% (0.03 Å), and the commonest site was right in all 30 layers, though for I on Ni(100) the lowest structure was a rebuilt one, and not the measured overlayer. It overbound H, O, Cl and I on metals by a mean 12% of the bond to the free atom (0.41 eV in 14 cases, against a mark of 8%), and by 28% in the four with a halogen. On those 14, rev-vdW-DF2 erred by 12% and RPBE by 5%. They take the lowest calculated coverage, which can be below the measured one. In r²SCAN+rVV10, eight changes of a work function, ionisation energy or electron affinity were off by a mean 38% (0.51 eV, against a mark of 25%), and 11 of 12 measured signs were right. The largest error was 87% (2.6 eV), for O on diamond, where the search found a rebuilt layer that the real surface needn't have. Against nine measured enthalpies of reactions among main-group gases, the bare electronic energies were off by a mean 2% (0.16 eV) in r²SCAN+rVV10, 8% in RPBE, 5% in rev-vdW-DF2 and 2% in HSE06. Against four of tungsten's fluorides, which also lack spin–orbit coupling, r²SCAN+rVV10 overbound by a mean 7% (0.9 eV). Removal energies haven't been checked against measurements, and aren't etch rates. They can jump by several eV between coverages, with how well the hole heals. Of about 1,600 whose remaining atoms another calculation also reached, a fifth were over 10% lower with the rest in its lowest known form. RPBE's removal energies can be far below the others'. In one test each on Si, TiN and HfO₂, relaxing the slabs in RPBE at its own volume raised them by 1, 5 and 19% (up to 0.65 eV), which closed under a fifth of that difference. A second search, twice as hard and from another seed, ended over 0.05 eV a cell above or below the first in 3 of 78 plain overlayers, and in 33 of 76 rebuilt layers. Those 33 differed by a median 3% of the mean reaction energy (0.04 eV), and four by over 10%. On the same structures and one k-point, VASP differed from our DFT code by a mean 0.7% in both 173 reaction energies (0.01 eV) and 100 removal energies (0.03 eV). Lower structures can still have been missed. A rebuilt layer's shift of levels depends on the structure that its search ended in, which all the methods share. In 76 such layers a second search moved it by a mean 22% (0.24 eV) in r²SCAN+rVV10, and by up to 2 eV, with a change of sign. It moved 78 plain overlayers' shifts by a mean 4%, and seven of those by 0.05 to 0.5 eV.", "lowest_structure_in_r²SCAN+rVV10": "Back bonds broken in the cell: 5. Added atoms that lie beneath a neighbour: 0. Atoms other than H, N, O, S and halogens that lie over 1.2 Å from the starting places that they best match: 1 Ir (up to 1.7 Å; 1 lifted by over 1.5 Å, and at most 1.5).", "reaction_energies_eV (negative is downhill)": [{"reaction": "1/2 O₂(g) → O(surface)", "mean_from_the_starting_surface": {"r²SCAN+rVV10": -1.52, "RPBE": -0.95, "rev-vdW-DF2": -1.44}, "methods_on_its_sign": "they agree", "mean_from_6_to_9_in_the_cell": {"r²SCAN+rVV10": -0.97, "RPBE": -0.44, "rev-vdW-DF2": -0.89}}, {"reaction": "O(g) → O(surface)", "mean_from_the_starting_surface": {"r²SCAN+rVV10": -4.35, "RPBE": -3.85, "rev-vdW-DF2": -4.52}, "methods_on_its_sign": "they agree"}, {"reaction": "H₂O(g) → O(surface) + H₂(g)", "mean_from_the_starting_surface": {"r²SCAN+rVV10": 0.96, "RPBE": 1.41, "rev-vdW-DF2": 0.99}, "methods_on_its_sign": "they agree"}], "taking_off_an_atom": {"about": "The energy to take one atom of the surface into the gas, alone or with ligands from within 5 Å. PET-MAD-S ranked up to 12 unlike atoms that have enough within that reach, mostly with only their own and the nearest others, and DFT relaxed what the easiest of those left behind. That had no further search, so each value is an upper bound on its reaction's energy in this cell. A lone atom was taken from a modified site. Bonds and moves are net changes, since a like atom can drop into the hole. Only these products were tried.", "from_this_surface": [{"leaves_as": "Ir(g)", "its_unpaired_electrons_in_r²SCAN+rVV10": 3, "energy_eV": {"r²SCAN+rVV10": 7.96, "RPBE": 6.33, "rev-vdW-DF2": 7.87}, "methods_on_the_sign": "they agree", "bonds_cut": {"Ir–Ir": 8, "Ir–O": 2}, "atoms_tried": 7, "largest_move_of_the_rest_Å": 0.29}, {"leaves_as": "IrO₂(g)", "its_unpaired_electrons_in_r²SCAN+rVV10": 1, "energy_eV": {"r²SCAN+rVV10": 5.01, "RPBE": 2.72, "rev-vdW-DF2": 4.36}, "methods_on_the_sign": "they agree", "bonds_cut": {"Ir–Ir": 9, "Ir–O": 4}, "net_bonds_gained_by_the_rest": {"Ir–Ir": 6}, "its_ligands": "It had 1 of its 2 ligands, and took 1 from other atoms.", "atoms_tried": 7, "largest_move_of_the_rest_Å": 1.72}, {"leaves_as": "IrO₃(g)", "its_unpaired_electrons_in_r²SCAN+rVV10": 1, "energy_eV": {"r²SCAN+rVV10": 4.18, "RPBE": 1.41, "rev-vdW-DF2": 3.4}, "methods_on_the_sign": "they agree", "bonds_cut": {"Ir–Ir": 8, "Ir–O": 6}, "net_bonds_gained_by_the_rest": {"Ir–Ir": 5, "Ir–O": 1}, "its_ligands": "It had 2 of its 3 ligands, and took 1 from other atoms.", "atoms_tried": 7, "largest_move_of_the_rest_Å": 1.65, "with_the_rest_in_its_lowest_known_form": {"about": "Another calculation reached a lower structure of the remaining atoms, by taking Ir off the surface with added O (6 in the cell). Getting there from this one may take several hops, which weren't calculated.", "energy_eV": {"r²SCAN+rVV10": 3.63, "RPBE": 0.72, "rev-vdW-DF2": 2.76}}}], "from_the_starting_surface": [{"leaves_as": "Ir(g)", "its_unpaired_electrons_in_r²SCAN+rVV10": 3, "energy_eV": {"r²SCAN+rVV10": 9.39, "RPBE": 8.04, "rev-vdW-DF2": 9.35}, "methods_on_the_sign": "they agree", "bonds_cut": {"Ir–Ir": 9}, "atoms_tried": 1, "largest_move_of_the_rest_Å": 0.05}]}, "the_modified_layer": {"about": "All in r²SCAN+rVV10, as means over each group. For the surface's own atoms, two numbers are the values before and after the modification. Bonds are judged by distance. A back bond joins two of the starting surface's atoms, other than H and terminal groups, and counts as broken once it's 25% longer or another atom has gone into it. ICOHP (more negative for a stronger covalent bond, and not a bond energy) and the bond order ICOBI come from our DFT code's own, still provisional projection, and compare only between bonds of the same elements. Bader's charges are left out where their basins are in doubt. Löwdin's depend on the projection, and show only trends.", "added_atoms": [{"atoms": "7 O, bonded to 3 Ir", "height_over_those_Å": 1.12, "Bader_charge_e": -0.8, "Löwdin_charge_e": -0.62, "O–Ir": {"length_Å": 2.023, "range_Å": [1.94, 2.1], "ICOHP_eV": -3.36, "ICOBI": 0.43}}, {"atoms": "2 O, bonded to 2 Ir", "height_over_those_Å": 1.14, "Bader_charge_e": -0.75, "Löwdin_charge_e": -0.58, "O–Ir": {"length_Å": 1.917, "ICOHP_eV": -4.86, "ICOBI": 0.63}}], "lowest_and_highest_added_atom_over_the_starting_top_Å": [1.25, 1.92], "mean_distance_to_the_nearest_like_added_atom_Å": {"O": 2.7}, "the_surface's_atoms": [{"atoms": "3 Ir, bonded to 1 O of the added atoms", "rise_Å": 0.02, "Bader_charge_e": [-0.07, 0.36], "change_of_Löwdin_charge_e": 0.34, "back_bonds_an_atom": {"before": 9.0, "kept": 9.0}, "kept_back_bonds": {"to": "Ir", "length_Å": [2.699, 2.684], "ICOHP_eV": [-1.53, -1.49], "ICOBI": [0.277, 0.265]}}, {"atoms": "6 Ir, bonded to 2 O of the added atoms", "rise_Å": 0.03, "Bader_charge_e": [-0.07, 0.54], "change_of_Löwdin_charge_e": 0.46, "back_bonds_an_atom": {"before": 9.0, "kept": 9.0}, "kept_back_bonds": {"to": "Ir", "length_Å": [2.699, 2.73], "ICOHP_eV": [-1.53, -1.27], "ICOBI": [0.277, 0.229]}}, {"atoms": "2 Ir, bonded to 3 O of the added atoms", "rise_Å": 0.09, "Bader_charge_e": [-0.07, 0.76], "change_of_Löwdin_charge_e": 0.64, "back_bonds_an_atom": {"before": 9.0, "kept": 8.0, "broken": 1.0}, "kept_back_bonds": {"to": "Ir", "length_Å": [2.697, 2.747], "ICOHP_eV": [-1.53, -1.22], "ICOBI": [0.276, 0.232]}}, {"atoms": "1 lifted Ir, bonded to 4 O of the added atoms", "rise_Å": 1.54, "Bader_charge_e": [-0.07, 1.35], "change_of_Löwdin_charge_e": 0.99, "back_bonds_an_atom": {"before": 9.0, "kept": 4.0, "broken": 5.0}, "kept_back_bonds": {"to": "Ir", "length_Å": [2.711, 2.918], "ICOHP_eV": [-1.57, -0.71], "ICOBI": [0.289, 0.205]}}], "broken_back_bonds_in_the_cell": 5}, "levels_eV": {"work_function_before_and_after": {"r²SCAN+rVV10": [5.65, 6.49], "RPBE": [5.36, 6.08], "rev-vdW-DF2": [5.77, 6.5]}, "its_change": {"r²SCAN+rVV10": 0.84, "RPBE": 0.72, "rev-vdW-DF2": 0.73}}, "other_structures": {"others_that_r²SCAN+rVV10_relaxed_to_within_0.01_to_0.2_eV_a_cell": 1, "some_with_other_sites_or_bonds (which needn't be the next lowest)": [{"r²SCAN+rVV10_energy_above_this_one_eV_a_cell": 0.19, "added_atoms": "9 O bonded to 3 Ir, in an fcc hollow. Broken bonds of the surface's own: 0."}]}, "structure": {"about": "Relaxed in r²SCAN+rVV10, in Cartesian Å, and without its 36 deepest atoms.", "cell": [[9.391, 0.0, 0.0], [-4.695, 8.133, 0.0], [0.0, 0.0, 28.0]], "added": ["O 1.86 8.12 12.72", "O 1.86 5.43 12.72", "O -2.25 6.78 12.18", "O 0.03 2.76 12.16", "O 4.73 2.66 12.16", "O 4.55 5.41 12.10", "O 9.24 0.01 12.10", "O -2.32 4.04 12.04", "O 2.38 1.38 12.04"], "others": ["Ir 3.19 6.78 12.34", "Ir -3.16 5.50 10.89", "Ir -3.16 8.05 10.89", "Ir 1.56 2.76 10.85", "Ir 6.26 2.66 10.85", "Ir -0.70 4.08 10.84", "Ir 3.99 1.34 10.84", "Ir 6.27 0.04 10.83", "Ir 1.58 5.38 10.83", "Ir -0.80 1.40 10.80", "Ir 3.89 4.02 10.80", "Ir -0.77 6.78 10.78", "Ir 3.14 5.43 8.67", "Ir 3.14 8.12 8.67", "Ir 5.45 6.78 8.66", "Ir 0.81 6.78 8.66", "Ir 3.14 0.01 8.63", "Ir -1.56 5.41 8.63", "Ir 0.79 4.08 8.63", "Ir 5.48 1.34 8.63", "Ir 7.81 2.70 8.61", "Ir 3.12 2.72 8.61", "Ir 0.78 1.33 8.60", "Ir 5.48 4.09 8.60"]}, "run_times": ["r²SCAN+rVV10 relaxation of the starting surface in our DFT code, with other functionals' single points (60 atoms): 1,848 s on 16 vCPUs (AMD EPYC).", "r²SCAN+rVV10 relaxations of a gas in our DFT code, with other functionals' single points, 7 runs (1 to 4 atoms): 29 to 1,806 s each on 8 vCPUs (AMD EPYC).", "relaxations with the treatment undone, on the learned potential PET-MAD-S (1.6): 21 s on 32 vCPUs (Intel Xeon).", "r²SCAN+rVV10 relaxations of the surfaces that products leave behind, in our DFT code, with other functionals' single points, 2 runs (59 to 68 atoms): 1,747 to 4,686 s each on 32 vCPUs (Intel Xeon).", "basin hopping on the learned potentials PET-MAD-XS and PET-MAD-S (1.6), 2 runs (69 atoms): 1,029 to 1,649 s each on 16 vCPUs (AMD EPYC, Intel Xeon).", "r²SCAN+rVV10 relaxations of a coverage's candidates in our DFT code, with other functionals' single points, 2 runs (69 atoms): 5,319 to 7,364 s each on 32 vCPUs (AMD EPYC, Intel Xeon).", "relaxations with a learned potential, and not DFT, 2 runs (69 atoms): 1 s each on one shared H100."]}